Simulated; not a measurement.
{"formula": "LaMg2Ni9", "space_group": "R-3m", "property": "barrier to an atom's migration", "of": {"atom": "Ni", "mechanism": "interstitial", "path": "the easiest that leads in all three directions"}, "method": {"name": "r²SCAN in a supercell, on paths from nudged elastic bands in the learned potential PET-OMat", "program": "The DFT code, with UPET 0.3.1 and ASE 3.30 for the paths", "known_error": ""}, "notes": ["The barrier is the least energy, above the lowest form of one isolated interstitial, at which the hops that were found join into one network in three directions. The energy to make the interstitial, its binding to other defects, and zero-point motion are left out.", "The supercell has 48 atoms and repeats every 9.6 Å, with the crystal's lattice held. The interstitial is neutral, since the crystal is a metal.", "For such a defect a potential can be much farther from DFT than for a simple ion in a salt. PET-OMat takes no spins as input, and learned mostly from parallel ones.", "The search follows a limited number of forms and hops, and can miss a lower path.", "Fixed settings of the search for hops, unless a run says otherwise: BFGS relaxes the defect's forms to 0.015 eV/Å or for 150 steps, whichever comes first. Each hop is first relaxed halfway along, in up to 5 of the roomiest ways past the atoms in between. Only hops that may bear on a barrier, and a few more, get a band, by one of those ways. Another way gets one only if its middle lies below that band's top, so a lower way can be missed. A band starts with 5 to 9 images between its ends, and has springs of 1 eV/Å² and the improved tangent. FIRE moves it to 0.3 eV/Å or for 25 steps, and then, with its top image climbing and looser limits for the others, to 0.04 eV/Å or for 80 steps. A band that passes a resting place is split there. A top image that hasn't settled is then moved on its own, by BFGS. A hop is given up if its ends relax to other places, if over 0.12 eV/Å is left on its top image, or if an atom jumps over 2.2 Å between images. In a larger cell BFGS relaxes each form and saddle to 0.01 eV/Å or for 110 steps, with a saddle kept from moving along its unstable mode, or along its band if none is found. It counts as lost there if its fastest atom's distance to one of its 4 nearest neighbours changes by over 0.3 Å. Any band still running 120 minutes into the search is stopped, and so is any relaxation at 180 minutes.", "Fixed settings of the denser bands in PET-OMat: up to 12 hops that still have no saddle, and may decide the easiest path or the barrier that was asked for, get such bands from two starts, and keep the lower. Those have 7 to 35 images between their ends, whatever number the run has set, and springs of 5 eV/Å². FIRE moves them whole for up to 250 steps, and only then do their top images climb, by BFGS. They are given up 220 minutes into the search, and in this potential the search's other two limits on time are 180 minutes longer than usual.", "Fixed settings of DFT's correction of a hop: it takes up to 10 quasi-Newton steps, which start from the potential's force constants and move no atom over 0.2 Å. They end once the next is predicted to change the energy by under 0.02 eV, or 0.06 after the last that is allowed, and that change is added. A saddle whose first forces reach 0.15 eV/Å (rms) is also tested by a step off it, if any step is left."], "caution": "Some of these results are doubtful; see the notes after them.", "structure": {"cell": {"a": 4.866, "c": 23.522}, "sites": [["La", "3a", 0, 0, 0], ["Mg", "6c", 0, 0, 0.1451], ["Ni", "3b", 0, 0, 0.5], ["Ni", "6c", 0, 0, 0.3337], ["Ni", "18h", 0.1652, 0.8348, 0.248]], "relaxed_in": "r²SCAN", "starting_structure": "a measured one from the Crystallography Open Database"}, "values": {"barrier_in_all_three_directions_eV": 1.32, "hops_calculated_in_DFT": [{"between": "form A and form B", "length_Å": 2.72, "saddle_above_the_lowest_form_eV": 1.1}, {"between": "form A and form A", "atoms_move_by_Å": [3.23, 3.22], "saddle_above_the_lowest_form_eV": 1.32}, {"between": "form A and form A", "length_Å": 3.18, "direction": "along c", "saddle_above_the_lowest_form_eV": 1.32}], "neighbours_of_the_atom_that_moves_farthest": {"at_the_limiting_saddle": "5 Ni at 2.15 to 2.47 Å and 1 La at 2.23 Å", "nearest_other_atom_there": "Ni at 2.78 Å"}, "by_the_learned_potential_alone": {"barrier_in_all_three_directions_without_size_correction_eV": 1.3, "energies_along_the_limiting_hop_without_size_correction_eV": [0.01, 0.3, 1.11, 1.3, 1.26, 1.21, 1.28, 1.2, 0.78, 0.2, 0.0], "limiting_hop_bows_by_Å": 0.6}}, "ground_state": {"method": "r²SCAN", "program": "dft", "energy_above_hull_meV_per_atom": 8, "magnetic_order": "ferromagnetic"}, "notes_on_the_results": {"notes": ["The potential's own figures, the hops' lengths and the neighbours at the saddle come from structures that the learned potential PET-OMat relaxed and DFT didn't. The potential was trained on PBE.", "As the potential relaxes it in this supercell, without DFT, the interstitial can rest in several forms. Form A is at (0.67, 0.33, 0.27), with 1 Mg at 2.25 Å, 1 La at 2.31 Å and 6 Ni at 2.45 Å. Form B, which is 0.34 eV higher, is at (0.33, 0.17, 0.17), with 2 Mg at 2.17 Å and 6 Ni at 2.38 to 2.42 Å.", "For the interstitial and the saddle, DFT's energy is that of a structure which the potential relaxed and DFT didn't, since DFT's forces on it were already small.", "The barrier isn't corrected for the strain between the defect and its periodic copies, which is often worth 0.1 eV. The potential's correction, from a cell of 288 atoms (16.7 Å), wasn't applied, since not every form and saddle could be followed into that cell.", "In the potential, and before any correction for the cell's size, the limiting hop has a resting place on the way, 0.09 eV below the saddle.", "The supercell's net moment is 12.9 μB with the interstitial at rest, and 12.0 at the saddle, where the moving Ni has 0.2. Each was started from one pattern of spins, and other states of the spins or orbitals, which weren't searched, could shift the barrier.", "On the potential's interstitial and saddle, r²SCAN found forces of 0.06 eV/Å (rms), for which the change from relaxing, under 0.02 eV, was only estimated.", "Of 14 candidate hops, the potential has a finished band for each. With no correction for the cell's size, it has the limiting hop's top at 1.30 eV. The lowest hops that this calculation left to the potential are one from form B to form B, of 2.43 Å along a, with its top at 0.89 eV; one from form B to form B, in which 2 atoms move together, by 2.44 and 2.43 Å, at 0.97 eV; one from form B to form B, in which 2 atoms move together, by 2.43 and 2.43 Å, at 0.98 eV.", "The easiest path, which crosses the crystal in the ab plane, takes 0.79 eV with a size correction, by a calculation that rests partly on structures which only the potential relaxed.", "In the supercell the potential has 0.89 eV for the saddle that limits its own easiest path, and on the same structures, with no atom moved, a second potential, MACE-MPA-0, has 0.98 eV.", "The remaining notes are on the crystal's structure and ground state.", "DFT often gives a metal weak moments that the real one lacks, so this one's may not be real."]}, "run_times": {"this_property": ["The learned potential PET-OMat, relaxations and nudged elastic bands for an interstitial's hops, then single points of the smaller cell in MACE-MPA-0 (49 atoms, at least 14 paths, minima and saddles relaxed again with 289 atoms): 38 min on 16 vCPUs (Intel Xeon).", "The learned potential PET-OMat, finite-difference Hessian to precondition DFT's steps, 4 runs (49 atoms): 24 to 40 s each on 4 vCPUs, summing to 1.9 min.", "r²SCAN single point, 6 runs (49 atoms, 108 k-points, spin-polarised): 3.0 to 8.8 min each on 16 vCPUs, summing to 29 min.", "Together these used 18 vCPU-hours."]}}